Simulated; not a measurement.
{"material": "amorphous SiO₂/largely crystalline HfO₂ with an oxide layer of 75% W and 25% Yb", "family": "dipole layers between amorphous silica and largely crystalline hafnia", "design": {"dopant": "W", "codopant": "Yb", "share": 25}, "added_cations_1e14_per_cm2": {"W": 5.44, "Yb": 1.81}, "method": "Learned potentials made this structure. NEP89 quenched the two films, and PET-MAD relaxed them, and then, with every mass set to 25 u, melted the middle of the stack at 5000 K, held it at 3200 K for 4.5 ps, cooled it to 1400 K in 9 ps and then to 100 K, and relaxed it. r²SCAN in VASP at 420 eV (PAW, Γ point, dipole correction) then relaxed it for up to 12 steps, towards 0.12 eV/Å. Atoms tagged 0 stayed where the potentials put them, and those tagged 2 moved as one body. A threshold shift is the vacuum step of a blank, which is the same stack with a layer of HfO₂, less this stack's. The learned potential is poor for open 4f shells, so it melted Lu in place of Yb, and only the DFT relaxation tells the two apart. There Yb is trivalent, with its 4f electrons held in the core, so their levels are left out of the gap. Our DFT code has no PAW file of Eu, Gd or Yb with 4f in the core, so VASP calculated these cells. The undoped ones are our DFT code's.", "check_against_measurements": "This method missed its check: for six elements, differences between mean shifts were 0.32 V off, where 0.25 was allowed and predicting no change gives 0.44. That supports a large change's direction, and not its size. The other quantities are unchecked. No measured shift was compared for W. No measured shift was compared for Yb.", "limits": "There is no silicon channel, gate metal or fixed charge, and the layer was put at the interface by hand. The potentials have no explicit long-range electrostatics. PET-MAD's energies favour large dipoles more than r²SCAN's do, so it probably exaggerates differences between layers. The slab's free faces can set its gap. The melt's height is fixed by an assumed volume for each oxide, which the added thickness mostly repeats.", "note": "This is one small glass. Its step scatters from glass to glass by 0.6 to 1.2 V, depending on the layer, so only the mean of many is a prediction. A state's shares are of its weight inside VASP's PAW spheres, and another division would give other shares.", "zero_of_the_shifts": "The blank only adds HfO₂ to HfO₂, which should shift nothing, yet its vacuum step lies 0.26 ± 0.05 V from that of the stack with no layer, for an unknown cause. So the zero of these shifts is unsure by about that much, and those from the blank were mostly more negative than the measured ones. This layer's mean shift is negative from the blank and positive from the stack with no layer, so the calculation doesn't show which way it moves a threshold.", "threshold_shift_of_all_cells_V": {"mean": -0.183, "standard_error": 0.09, "cells": 126, "mean_from_the_stack_with_no_layer": 0.083}, "r2SCAN": {"vacuum_step_hafnia_less_silica_eV": -1.35, "slab_gap_eV": 2.542, "highest_filled_state_shares": {"O": 0.96, "Si": 0.01, "Hf": 0.0, "W": 0.0, "Yb": 0.02}, "lowest_empty_state_shares": {"O": 0.19, "Si": 0.0, "Hf": 0.06, "W": 0.74, "Yb": 0.0}, "threshold_shift_V": 0.616, "largest_force_left_eV_per_angstrom": 0.239, "dopants": {"W": {"effective_coordination_number": 4.94, "oxygen_bond_angstrom": 1.876, "share_of_its_oxygens_on_Si": 0.04, "share_of_its_oxygens_on_Hf": 0.71}, "Yb": {"effective_coordination_number": 4.43, "oxygen_bond_angstrom": 2.155, "share_of_its_oxygens_on_Si": 0.5, "share_of_its_oxygens_on_Hf": 0.5}}, "Si_O_Si_bridges": 44, "oxygens_on_one_Si": 8, "O_O_bonds": 0}, "structure_from_the_learned_potentials": {"cell_angstrom": [10.5, 10.5, 30.0], "elements": "O O Si O O O O O O O Si O O O Si Si O O Si Si O O Si Si O O Si O Si Si O Si Si Si Si Si O Si Si O Si O Si O O O O O Si O O O O O O Si O O O O O O O Si O O Si O O O O O O Hf Hf Hf O O O Hf O O O O O Hf O O O Hf Hf Hf O O O Hf O O O O O Hf O O O O O O O Hf O O O O Hf O Hf O O Hf Hf O O O Hf O O O O O Hf O Hf Hf Hf Hf O Hf O O O Hf O Hf W O O O O O O O Yb O O O W O O O O W W O O O W W O O O Yb O", "tags": "10100010110100101111011010000011100011111111101011110000100000100001011122112221211122111112122221211212212122121111121221112222222111121112222111111111111111111111111111111", "positions_angstrom": [[8.363, 8.835, 9.876], [10.096, 2.97, 5.93], [2.169, 10.329, 10.872], [10.276, 7.886, 8.053], [8.275, 9.634, 7.41], [0.673, 5.413, 7.171], [7.77, 6.142, 10.36], [6.567, 9.819, 5.265], [1.187, 6.332, 9.613], [0.993, 0.267, 11.913], [7.968, 6.648, 6.279], [1.636, 0.654, 15.052], [10.433, 0.871, 7.474], [6.603, 4.826, 8.271], [5.238, 5.716, 12.015], [10.237, 1.318, 5.92], [5.207, 2.315, 10.979], [9.847, 1.908, 13.134], [9.517, 2.737, 14.506], [0.675, 5.621, 10.992], [8.426, 7.992, 5.423], [3.004, 3.51, 10.726], [6.799, 2.204, 11.056], [3.906, 7.888, 7.829], [1.878, 5.382, 12.065], [9.047, 0.356, 5.295], [1.273, 0.52, 8.305], [5.052, 3.951, 6.449], [8.095, 9.594, 5.797], [8.754, 8.41, 8.361], [7.489, 3.502, 10.391], [4.611, 8.562, 10.918], [3.909, 2.346, 10.06], [2.573, 0.771, 5.765], [4.541, 2.48, 6.9], [5.128, 10.182, 5.93], [3.23, 9.258, 11.489], [9.979, 0.93, 11.863], [7.569, 10.005, 10.728], [6.152, 9.239, 11.16], [6.895, 4.925, 9.854], [4.71, 7.23, 11.817], [2.865, 4.132, 12.219], [1.328, 2.093, 8.95], [4.234, 4.759, 12.833], [2.347, 10.496, 7.201], [7.109, 1.915, 12.597], [4.578, 6.407, 7.68], [10.495, 2.907, 9.542], [0.256, 4.1, 10.582], [5.417, 5.088, 10.546], [9.794, 1.739, 10.459], [7.896, 7.128, 7.848], [5.435, 1.147, 6.612], [3.135, 2.264, 6.104], [9.962, 4.317, 6.892], [7.188, 0.909, 10.09], [4.354, 2.448, 8.506], [2.32, 7.533, 7.59], [6.473, 6.124, 5.922], [8.878, 5.3, 6.169], [1.109, 0.936, 5.085], [4.311, 8.389, 9.333], [0.96, 6.769, 8.065], [9.624, 3.639, 8.339], [4.681, 8.892, 6.815], [5.628, 5.337, 7.072], [3.187, 0.938, 10.326], [3.78, 10.468, 5.006], [8.803, 10.238, 11.826], [4.368, 1.355, 14.03], [1.312, 9.936, 9.508], [5.719, 5.668, 22.984], [6.974, 2.166, 24.565], [5.152, 0.292, 17.65], [5.376, 2.207, 20.769], [8.442, 5.67, 23.17], [5.72, 2.167, 22.983], [5.682, 0.418, 24.94], [0.828, 3.66, 17.127], [5.68, 7.423, 24.939], [1.881, 9.745, 20.521], [7.538, 5.998, 16.943], [6.723, 3.756, 18.068], [0.427, 3.919, 24.931], [9.558, 7.419, 23.458], [5.792, 7.18, 15.168], [0.916, 7.359, 19.66], [3.361, 9.971, 18.449], [1.936, 0.067, 17.145], [7.638, 9.964, 19.502], [6.976, 9.165, 24.565], [5.844, 9.813, 15.931], [3.194, 2.17, 23.179], [5.722, 9.164, 22.981], [9.556, 3.919, 23.457], [0.428, 0.418, 24.932], [7.069, 1.009, 20.735], [8.444, 9.168, 23.171], [1.208, 1.784, 17.726], [4.882, 2.018, 18.775], [4.306, 7.422, 23.469], [8.229, 7.163, 14.369], [8.123, 7.417, 24.988], [2.868, 3.919, 24.991], [5.589, 9.664, 19.34], [5.68, 3.921, 24.94], [4.022, 7.383, 21.135], [8.121, 3.919, 24.983], [1.719, 9.168, 24.565], [7.1, 3.515, 20.934], [0.426, 7.419, 24.932], [3.602, 0.729, 16.376], [9.402, 3.729, 17.168], [7.515, 5.406, 21.044], [5.84, 5.857, 20.152], [8.773, 2.161, 20.862], [0.47, 5.663, 22.975], [9.627, 7.264, 21.407], [1.72, 5.666, 24.564], [6.975, 5.669, 24.565], [7.267, 0.432, 17.858], [4.308, 0.56, 21.329], [2.417, 2.982, 13.299], [9.557, 0.42, 23.459], [3.192, 9.171, 23.179], [2.868, 0.419, 24.994], [3.192, 5.67, 23.178], [0.467, 2.167, 22.977], [8.123, 0.417, 24.986], [4.308, 0.42, 23.47], [9.56, 0.323, 21.315], [7.221, 5.475, 14.809], [0.11, 9.054, 20.756], [3.794, 9.369, 20.371], [4.308, 3.921, 23.468], [0.845, 4.98, 18.785], [8.043, 2.333, 17.346], [4.399, 3.966, 21.185], [0.469, 9.164, 22.977], [8.44, 2.168, 23.171], [1.721, 2.168, 24.563], [2.866, 7.419, 24.992], [0.31, 5.652, 20.644], [2.882, 1.934, 14.79], [5.562, 4.596, 15.84], [7.211, 9.536, 13.811], [10.105, 6.909, 17.455], [4.173, 4.536, 18.495], [1.778, 5.586, 16.589], [3.257, 3.166, 16.125], [5.924, 2.02, 16.389], [8.274, 7.198, 12.033], [9.045, 1.855, 19.013], [8.542, 4.065, 14.379], [6.634, 5.765, 12.864], [8.401, 7.056, 18.057], [8.07, 8.518, 16.738], [9.473, 9.191, 19.126], [8.509, 1.725, 15.399], [9.547, 4.085, 21.323], [1.502, 6.823, 17.852], [6.974, 8.49, 15.263], [0.455, 3.096, 15.186], [10.116, 6.507, 11.774], [2.326, 5.295, 20.821], [5.12, 3.59, 17.253], [3.957, 5.702, 20.16], [3.217, 6.744, 18.748], [8.75, 5.767, 19.478], [7.316, 7.89, 19.256], [6.537, 1.048, 14.375], [1.635, 8.451, 17.083]]}, "structure_after_r2SCAN": {"cell_angstrom": [10.5, 10.5, 30.0], "elements": "O O Si O O O O O O O Si O O O Si Si O O Si Si O O Si Si O O Si O Si Si O Si Si Si Si Si O Si Si O Si O Si O O O O O Si O O O O O O Si O O O O O O O Si O O Si O O O O O O Hf Hf Hf O O O Hf O O O O O Hf O O O Hf Hf Hf O O O Hf O O O O O Hf O O O O O O O Hf O O O O Hf O Hf O O Hf Hf O O O Hf O O O O O Hf O Hf Hf Hf Hf O Hf O O O Hf O Hf W O O O O O O O Yb O O O W O O O O W W O O O W W O O O Yb O", "tags": "10100010110100101111011010000011100011111111101011110000100000100001011122112221211122111112122221211212212122121111121221112222222111121112222111111111111111111111111111111", "positions_angstrom": [[8.349, 8.85, 9.86], [10.096, 2.97, 5.93], [2.204, 10.323, 10.871], [10.276, 7.886, 8.053], [8.275, 9.634, 7.41], [0.673, 5.413, 7.171], [7.78, 6.201, 10.344], [6.567, 9.819, 5.265], [1.195, 6.322, 9.611], [1.006, 0.216, 11.892], [7.968, 6.648, 6.279], [1.791, 0.457, 14.835], [10.433, 0.871, 7.474], [6.603, 4.826, 8.271], [5.303, 5.741, 12.013], [10.237, 1.318, 5.92], [5.25, 2.365, 10.954], [9.91, 1.902, 13.03], [9.634, 2.624, 14.448], [0.691, 5.608, 10.99], [8.426, 7.992, 5.423], [3.049, 3.575, 10.683], [6.842, 2.235, 11.004], [3.906, 7.888, 7.829], [1.874, 5.366, 12.088], [9.047, 0.356, 5.295], [1.273, 0.52, 8.305], [5.052, 3.951, 6.449], [8.095, 9.594, 5.797], [8.754, 8.41, 8.361], [7.534, 3.556, 10.394], [4.647, 8.591, 10.906], [3.932, 2.373, 10.059], [2.573, 0.771, 5.765], [4.541, 2.48, 6.9], [5.128, 10.182, 5.93], [3.262, 9.253, 11.493], [10.016, 0.905, 11.787], [7.575, 10.052, 10.675], [6.132, 9.353, 11.095], [6.918, 4.966, 9.844], [4.855, 7.285, 11.83], [2.914, 4.152, 12.194], [1.358, 2.102, 8.923], [4.259, 4.815, 12.817], [2.347, 10.496, 7.201], [7.176, 1.874, 12.525], [4.578, 6.407, 7.68], [10.522, 2.91, 9.518], [0.272, 4.087, 10.58], [5.442, 5.133, 10.534], [9.83, 1.711, 10.39], [7.896, 7.128, 7.848], [5.435, 1.147, 6.612], [3.135, 2.264, 6.104], [9.962, 4.317, 6.892], [7.231, 0.96, 10.015], [4.354, 2.448, 8.506], [2.32, 7.533, 7.59], [6.473, 6.124, 5.922], [8.878, 5.3, 6.169], [1.109, 0.936, 5.085], [4.31, 8.383, 9.335], [0.96, 6.769, 8.065], [9.624, 3.639, 8.339], [4.681, 8.892, 6.815], [5.628, 5.337, 7.072], [3.202, 0.98, 10.392], [3.78, 10.468, 5.006], [8.822, 10.254, 11.762], [4.516, 1.188, 13.838], [1.363, 9.935, 9.501], [5.838, 5.358, 22.78], [7.093, 1.856, 24.361], [5.277, 0.106, 17.487], [5.511, 1.917, 20.601], [8.561, 5.361, 22.966], [5.838, 1.857, 22.779], [5.801, 0.108, 24.736], [1.019, 3.403, 17.006], [5.799, 7.113, 24.736], [2.013, 9.426, 20.344], [7.737, 5.847, 16.809], [6.87, 3.573, 17.917], [0.546, 3.609, 24.728], [9.677, 7.109, 23.254], [5.92, 7.038, 15.141], [1.052, 7.077, 19.516], [3.497, 9.787, 18.267], [2.093, -0.174, 16.905], [7.735, 9.703, 19.32], [7.095, 8.855, 24.361], [6.007, 9.7, 15.771], [3.313, 1.86, 22.975], [5.841, 8.854, 22.778], [9.675, 3.609, 23.253], [0.547, 0.108, 24.728], [7.192, 0.724, 20.56], [8.563, 8.858, 22.967], [1.364, 1.504, 17.544], [5.033, 1.821, 18.613], [4.425, 7.112, 23.266], [8.371, 7.033, 14.327], [8.242, 7.107, 24.784], [2.987, 3.609, 24.788], [5.725, 9.404, 19.128], [5.799, 3.611, 24.736], [4.175, 7.119, 20.982], [8.24, 3.609, 24.78], [1.838, 8.858, 24.361], [7.238, 3.22, 20.749], [0.545, 7.109, 24.728], [3.753, 0.538, 16.194], [9.596, 3.454, 17.09], [7.664, 5.11, 20.854], [5.983, 5.548, 19.994], [8.9, 1.866, 20.696], [0.589, 5.353, 22.772], [9.772, 6.974, 21.233], [1.839, 5.357, 24.36], [7.094, 5.359, 24.361], [7.369, 0.26, 17.731], [4.44, 0.256, 21.125], [2.555, 2.92, 13.225], [9.676, 0.11, 23.255], [3.31, 8.861, 22.975], [2.986, 0.11, 24.79], [3.311, 5.36, 22.974], [0.586, 1.857, 22.773], [8.242, 0.108, 24.783], [4.427, 0.11, 23.267], [9.655, -0.013, 21.105], [7.343, 5.341, 14.752], [0.24, 8.751, 20.574], [3.923, 9.092, 20.143], [4.427, 3.611, 23.264], [1.025, 4.712, 18.623], [8.184, 2.136, 17.231], [4.526, 3.669, 21.019], [0.588, 8.854, 22.773], [8.559, 1.858, 22.967], [1.84, 1.858, 24.36], [2.985, 7.109, 24.789], [0.449, 5.36, 20.462], [3.037, 1.761, 14.628], [5.695, 4.444, 15.696], [7.359, 9.343, 13.663], [10.277, 6.672, 17.3], [4.268, 4.325, 18.342], [1.951, 5.346, 16.419], [3.42, 2.967, 16.011], [6.06, 1.846, 16.221], [8.304, 7.237, 12.021], [9.187, 1.571, 18.865], [8.659, 3.947, 14.381], [6.711, 5.703, 12.842], [8.586, 6.899, 17.985], [8.194, 8.389, 16.691], [9.541, 8.786, 18.942], [8.648, 1.551, 15.289], [9.677, 3.787, 21.131], [1.668, 6.584, 17.682], [7.132, 8.331, 15.173], [0.602, 2.936, 15.08], [10.132, 6.523, 11.747], [2.458, 5.023, 20.642], [5.258, 3.397, 17.09], [4.104, 5.434, 20.004], [3.383, 6.57, 18.608], [8.922, 5.506, 19.32], [7.418, 7.603, 19.217], [6.683, 0.875, 14.244], [1.819, 8.221, 16.913]]}, "run_times": ["melt and quench of 2 cells with the learned potential PET-MAD, 64 runs (173 atoms): 2,274 to 6,916 s each on 4 vCPUs (AMD EPYC, Intel Xeon).", "r²SCAN relaxation in VASP, 128 runs (173 atoms): 1,358 to 14,206 s each on 16 vCPUs (AMD EPYC, Intel Xeon).", "HSE06 single point in VASP, 4 runs (173 atoms): 2,264 to 3,886 s each on 16 vCPUs (AMD EPYC, Intel Xeon)."]}